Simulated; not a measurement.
{"formula": "Mn2(SO4)(OH)2", "space_group": "C2/c", "property": "effective masses", "method": {"name": "r²SCAN+U without spin–orbit coupling or phonons, as the bare bands' conductivity masses, averaged over each edge's carriers at 300 K", "program": "The DFT code and BoltzTraP2 26.3.1"}, "notes": ["A carrier's mass is the harmonic mean over directions.", "The distance to the next band is the least at one k-point, among the states within 0.1 eV of the edge.", "The moments are held in their order, which a real crystal may have lost at 300 K. Another order, even of nearly the same energy, can halve or double a heavy mass.", "These masses can depend strongly on the U, and with the same U two codes differed by a quarter in one of our tests. Real carriers in such a crystal may hop as small polarons, which are left out.", "The remaining notes are on the crystal's structure and ground state.", "In our tests on oxides of divalent Mn or Ni, the gap in r²SCAN with a U was mostly too narrow, by up to 1.8 eV.", "r²SCAN+U can choose the wrong magnetic order, or give one to a crystal that really has none."], "caution": "Some of these results are doubtful; see the notes after them.", "values": {"electron_mass_mₑ": 0.5, "electron_masses_by_direction_mₑ": {"along [10−1]": 0.51, "across that direction": 0.49}, "electron_density_of_states_mass_mₑ": 0.49, "effective_density_of_conduction_states_at_300_K_per_cm3": 8.6e+18, "distance_to_the_next_conduction_band_of_its_spin_eV": 1.01, "hole_mass_mₑ": 6.6, "hole_masses_by_direction_mₑ": {"at 15° from the normal to the ab plane": 2.9, "along b": 11, "at 15° from a": 40}, "hole_density_of_states_mass_mₑ": 7.7, "effective_density_of_valence_states_at_300_K_per_cm3": 5.4e+20, "distance_to_the_next_valence_band_of_its_spin_eV": 0.0}, "structure": {"cell": {"a": 11.275, "b": 7.486, "c": 6.138, "beta": 115.2}, "sites": [["Mn", "8f", 0.2509, 0.0975, 0.3187], ["H", "8f", 0.0921, 0.3619, 0.1959], ["S", "4e", 0, 0.8136, 0.25], ["O", "8f", 0.0482, 0.2981, 0.6066], ["O", "8f", 0.1092, 0.0712, 0.9149], ["O", "8f", 0.1855, 0.3668, 0.298]], "relaxed_in": "r²SCAN+U (U = 1.7 eV on Mn)", "starting_structure": "a measured one from the Crystallography Open Database"}, "ground_state": {"method": "r²SCAN+U", "program": "dft", "energy_above_hull_meV_per_atom": 0, "magnetic_order": "antiferromagnetic"}, "notes_on_the_results": {"notes": ["The magnetic cell is twice as large as the crystal's primitive cell. That folds the bands, so the next band can be the same one, brought from another wavevector."], "on_the_method": {"known_error": "We have no test on magnets or on bands as narrow as its holes', whose masses depend strongly on the functional and the U, and whose real carriers often hop as small polarons."}}, "run_times": {"this_property": ["r²SCAN+U single point with band energies, 5 runs (44 atoms, 90 k-points, spin-polarised): from 44 s (bands at 40 k-points) to 3.0 min (bands at 320 k-points) on 16 vCPUs (AMD EPYC), summing to 11 min.", "BoltzTraP2, band interpolation and Boltzmann transport (44 atoms, 10 bands, 529 irreducible k-points): 5 s on 4 vCPUs (AMD EPYC).", "Together these used 3.0 vCPU-hours."]}}